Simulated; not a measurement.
{"formula": "Cu2ZnSiS4", "space_group": "Pmn2_1", "property": "relaxed structure and ground state", "method": {"name": "BLYP", "program": "dft", "in_general": "The crystal is relaxed with density functional theory in a plane-wave PAW code, using BLYP, a GGA functional, with spin. DFT starts from a learned potential's guess (PET-MAD or PET-OMat) where that lies near the starting structure, and from the starting structure too where the guess goes far. A few collinear magnetic orders are tried wherever a moment survives, and the relaxation keeps the starting symmetry unless such an order lowers it. All this is at 0 K, for perfectly ordered crystals, without zero-point energy, spin–orbit coupling, a Hubbard U or long-range dispersion forces."}, "structure": {"cell": {"a": 7.529, "b": 6.61, "c": 6.28}, "sites": [["Cu", "4b", 0.2485, 0.1717, 0], ["Zn", "2a", 0, 0.3499, 0.492], ["Si", "2a", 0, 0.67, 0.9907], ["S", "2a", 0, 0.3585, 0.8763], ["S", "2a", 0, 0.6797, 0.3393], ["S", "4b", 0.235, 0.8321, 0.8737]], "relaxed_in": "BLYP", "starting_structure": "a measured one from the Crystallography Open Database", "before_relaxation": {"space_group": "Pmn2_1", "cell": {"a": 7.437, "b": 6.4, "c": 6.139}, "sites": [["Cu", "4b", 0.2474, 0.1743, 0], ["Zn", "2a", 0, 0.3475, 0.496], ["Si", "2a", 0, 0.6743, 0.9921], ["S", "2a", 0, 0.3611, 0.874], ["S", "2a", 0, 0.6784, 0.3411], ["S", "4b", 0.2373, 0.8276, 0.8783]]}}, "values": {"volume_Å3_per_atom": 19.53, "density_g_per_cm3": 3.71, "formation_energy_eV_per_atom": -0.578, "band_gap_eV": 0.97, "least_direct_gap_eV": 0.97, "magnetic_order": "none"}, "measured": ["Measured at an unlisted temperature: a = 7.437 Å, b = 6.400 Å and c = 6.139 Å (Rosmus and Aitken, Acta Crystallographica E, 2011; COD 2229829). The relaxed volume is 7.0% larger. In the measured cell, the relaxed fractional coordinates put every atom within 0.04 Å of its measured place."], "notes_on_the_results": {"notes": ["Relaxed Cu₂ZnSiS₄: space group Pmn2_1, 16 atoms in the primitive cell, 19.53 Å³ per atom, 3.71 g/cm³", "Neighbours: Cu has 4 S at 2.35 to 2.38 Å [CuS₄ tetrahedron, angles 106 to 113°]. Zn has 4 S (1 at 2.38, 1 at 2.41 and 2 at 2.45 Å) [ZnS₄ tetrahedron]. Si has 4 S (1 at 2.18, 1 at 2.19 and 2 at 2.20 Å) [SiS₄ tetrahedron]. S1 has 1 Si at 2.18 Å, 2 Cu at 2.37 Å and 1 Zn at 2.41 Å. S2 has 1 Si at 2.19 Å, 2 Cu at 2.36 Å and 1 Zn at 2.38 Å. S3 has 1 Si at 2.20 Å, 2 Cu at 2.35 and 2.38 Å and 1 Zn at 2.45 Å. The shortest Cu–Zn distance is 3.69 Å, Cu–Cu 3.74 Å, Cu–Si 3.77 Å and Zn–Si 3.77 Å.", "Formation energy: −0.578 eV per atom, from fcc Cu (space group Fm-3m), hcp Zn (space group P6_3/mmc), Si (space group Fd-3m) and orthorhombic S₈ (space group Fddd).", "Magnetism: no moments survive from a start with parallel spins.", "Band gap (BLYP): 0.97 eV, direct, at Γ."]}, "run_times": {"this_calculation": ["BLYP single point, 3 runs (16 atoms): from 14 s (36 k-points, spin-polarised) to 15 s (128 k-points) on 4 vCPUs (AMD EPYC), summing to 43 s.", "BLYP relaxation, 2 runs (16 atoms): 13 s (72 k-points, 2 steps) and 16 s (36 k-points, 6 steps) on 4 vCPUs (AMD EPYC).", "BLYP single point with band energies (16 atoms, 72 k-points, bands at 95 k-points): 11 s on 16 vCPUs (AMD EPYC).", "BLYP single point with band energies (16 atoms, 72 k-points, bands at 4 k-points): 10 s on 4 vCPUs (AMD EPYC).", "Together these used 8.4 vCPU-minutes."]}}